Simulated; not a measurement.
{"formula": "C16H13ClO3", "space_group": "P-1", "property": "relaxed structure and formation energy", "method": {"name": "r²SCAN+rVV10", "program": "dft", "known_error": "On molecular and organic crystals with hydrogen in our tests, none with a Hubbard U, it put 14 formation energies 0.1 eV per atom below their measured enthalpies, and made volumes 5% too small, on average. Its competing phases and elements may have used any of our builds. Put on one zero, their energies agreed within 0.13 meV per atom in nine of ten, but about one magnetic run in fifty ended in another state."}, "notes": ["The hull is built from a list of measured and predicted phases of these elements, in the same method. Most of those were relaxed by a learned potential and then loosely by DFT, which in a few left the potential's cell as it was.", "The formation energy leaves out zero-point energy, which matters with so much hydrogen.", "The cohesive energy is relative to free atoms, and not to free molecules.", "An organic compound can lie far above the hull and still keep, since its bonds change only over high barriers.", "The groups are judged by their atoms' distances, and leave out bonds to metals.", "A label such as C1 counts that element's sites, in the structure's order.", "The formation energy is relative to graphite, H₂ molecules, O₂ molecules and Cl₂ molecules.", "Our list of phases has no other structure of this formula, so none was compared.", "In a crystal of molecules, the gap in r²SCAN+rVV10 was typically 35 to 45% narrower than by G₀W₀ in our tests."], "structure": {"cell": {"a": 4.834, "b": 11.798, "c": 11.91, "alpha": 108.39, "beta": 95.71, "gamma": 91.3}, "sites": [["C", "2i", 0.0054, 0.4226, 0.3207], ["C", "2i", 0.0033, 0.7026, 0.7092], ["C", "2i", 0.0408, 0.9082, 0.1023], ["C", "2i", 0.0469, 0.9164, 0.3387], ["C", "2i", 0.1385, 0.1626, 0.7493], ["C", "2i", 0.1443, 0.1669, 0.8678], ["C", "2i", 0.1903, 0.5246, 0.7365], ["C", "2i", 0.2006, 0.7737, 0.7958], ["C", "2i", 0.2055, 0.3723, 0.0159], ["C", "2i", 0.2236, 0.9929, 0.307], ["C", "2i", 0.2247, 0.9891, 0.1894], ["C", "2i", 0.2396, 0.6084, 0.4336], ["C", "2i", 0.34, 0.2555, 0.9612], ["C", "2i", 0.3901, 0.5964, 0.8261], ["C", "2i", 0.392, 0.7214, 0.8572], ["C", "2i", 0.3981, 0.4586, 0.1143], ["H", "2i", 0.0393, 0.9044, 0.0102], ["H", "2i", 0.019, 0.3543, 0.0544], ["H", "2i", 0.0502, 0.9199, 0.4307], ["H", "2i", 0.0506, 0.6496, 0.4671], ["H", "2i", 0.1522, 0.2573, 0.336], ["H", "2i", 0.1367, 0.4129, 0.9482], ["H", "2i", 0.1941, 0.4286, 0.7164], ["H", "2i", 0.2019, 0.8702, 0.8196], ["H", "2i", 0.2836, 0.2206, 0.7255], ["H", "2i", 0.2829, 0.6323, 0.3552], ["H", "2i", 0.3626, 0.0494, 0.1658], ["H", "2i", 0.4133, 0.6378, 0.5034], ["H", "2i", 0.5261, 0.2735, 0.9226], ["O", "2i", 0.2122, 0.4819, 0.4058], ["O", "2i", 0.3728, 0.5669, 0.1445], ["O", "2i", 0.4296, 0.204, 0.0532], ["Cl", "2i", 0.4423, 0.0991, 0.4173]], "relaxed_in": "r²SCAN+rVV10", "before_relaxation": {"source": "a measured one from the Crystallography Open Database", "space_group": "P-1", "cell": {"a": 5.019, "b": 12.014, "c": 12.371, "alpha": 108.04, "beta": 98.38, "gamma": 91.82}, "sites": [["C", "2i", 0.0029, 0.4211, 0.3157], ["C", "2i", 0.0067, 0.701, 0.7139], ["C", "2i", 0.0438, 0.9058, 0.1028], ["C", "2i", 0.0475, 0.9205, 0.3295], ["C", "2i", 0.1336, 0.1589, 0.7571], ["C", "2i", 0.1376, 0.1667, 0.8711], ["C", "2i", 0.189, 0.5283, 0.7409], ["C", "2i", 0.1994, 0.7716, 0.7999], ["C", "2i", 0.2043, 0.3686, 0.0173], ["C", "2i", 0.2221, 0.9932, 0.3011], ["C", "2i", 0.2237, 0.9865, 0.1888], ["C", "2i", 0.2392, 0.6043, 0.4307], ["C", "2i", 0.3316, 0.2564, 0.9634], ["C", "2i", 0.3876, 0.5991, 0.8294], ["C", "2i", 0.3896, 0.7208, 0.8598], ["C", "2i", 0.4005, 0.4544, 0.1119], ["H", "2i", 0.0451, 0.9004, 0.0262], ["H", "2i", 0.0479, 0.3503, 0.0483], ["H", "2i", 0.051, 0.9247, 0.4061], ["H", "2i", 0.0793, 0.6365, 0.4575], ["H", "2i", 0.1204, 0.2648, 0.3256], ["H", "2i", 0.1432, 0.4042, 0.9585], ["H", "2i", 0.1871, 0.4469, 0.7205], ["H", "2i", 0.2034, 0.8528, 0.8183], ["H", "2i", 0.2541, 0.2076, 0.7383], ["H", "2i", 0.2661, 0.6255, 0.3642], ["H", "2i", 0.3442, 0.0356, 0.1706], ["H", "2i", 0.3924, 0.6348, 0.4906], ["H", "2i", 0.4851, 0.2753, 0.9297], ["O", "2i", 0.2094, 0.4802, 0.4011], ["O", "2i", 0.3825, 0.5601, 0.1399], ["O", "2i", 0.4293, 0.2047, 0.0516], ["Cl", "2i", 0.4416, 0.0977, 0.4101]]}}, "values": {"formation_energy_eV_per_atom": -0.172, "energy_above_hull_meV_per_atom": 232, "cohesive_energy_eV_per_atom": 5.13, "band_gap_eV": 2.49, "gap_is_direct": false, "least_direct_gap_eV": 2.57, "density_g_per_cm3": 1.5, "volume_Å3_per_atom": 9.7, "magnetic_order": "none", "covalent_groups_of_non_metals_per_formula_unit": {"C16H13ClO3": 1}, "dimensions_of_bonding": 0, "is_polar": false, "nearest_neighbours_Å": {"C–H": 1.08, "C–O": 1.23, "C–C": 1.38, "C–Cl": 1.74}, "neighbours": {"C1, C15 and C16": "1 O at 1.23 to 1.36 Å and 2 C at 1.38 to 1.50 Å", "C2, C3, C4, C5, C7, C8 and C11": "1 H at 1.08 to 1.09 Å and 2 C at 1.38 to 1.41 Å (C–C–C 119 to 121°)", "C6 and C14": "3 C at 1.39 to 1.50 Å", "C9": "2 H at 1.09 and 1.10 Å (107° apart) and 2 C at 1.50 and 1.52 Å (C–C–C 112°)", "C10": "2 C at 1.39 Å (121° apart) and 1 Cl at 1.74 Å", "C12": "3 H (2 at 1.09 and 1 at 1.10 Å) and 1 O at 1.42 Å", "C13": "1 H at 1.10 Å, 1 O at 1.45 Å and 2 C at 1.50 and 1.52 Å", "H1, H2, H3, H4, H5, H6, H7, H8, H9, H10, H11, H12 and H13": "1 C at 1.08 to 1.10 Å", "O1 and O3": "2 C at 1.35 to 1.45 Å (113 to 117° apart)", "O2": "1 C at 1.23 Å", "Cl": "1 C at 1.74 Å"}, "lowest_mixture_of_other_formulas": [{"formula": "C", "share_of_atoms": 0.439}, {"formula": "(H3O)Cl·2H2O", "space_group": "Cc", "share_of_atoms": 0.333, "formation_energy_eV_per_atom": -1.036, "structure_is_from": "the Materials Project"}, {"formula": "CH4", "space_group": "I-43m", "share_of_atoms": 0.227, "formation_energy_eV_per_atom": -0.258, "structure_is_from": "the Materials Project"}], "energy_above_that_mixture_meV_per_atom": 232}, "measured": ["Measured at an unlisted temperature: a = 5.019 Å, b = 12.014 Å, c = 12.371 Å, α = 108.04°, β = 98.38° and γ = 91.82° (Jasinski et al., Acta Crystallographica E, 2010; COD 2227346). The relaxed volume is 8.4% smaller. In the measured cell, the relaxed fractional coordinates put every atom but H within 0.14 Å of its measured place, and every H within 0.33 Å. A measured place of H is often rough, above all where it was found with X-rays, which hardly see H and put it too near the atom that it is bonded to."], "notes_on_the_results": {"notes": ["DFT reaches this structure both by itself and after a learned potential has taken the relaxation's first steps. No distortion of lower symmetry was looked for, except any that an order of spins or orbitals brings, so the crystal may be unstable against one.", "Its volume ends 8% smaller than in the measured structure from which it began. The calculation leaves out thermal and zero-point expansion.", "The strongest bonds, judged by their lengths, form separate C₁₆H₁₃O₃Cl groups, and the shortest contact between those is H–H at 2.18 Å. Between atoms other than H it is O–O at 3.13 Å.", "No moments survive from a start with parallel spins.", "The band gap is indirect, from the zone-boundary point k = (0.5, 0, −0.5) to Γ. The least direct gap lies at the zone-boundary point k = (0.5, 0, −0.5). Here k is in the reciprocal axes of the conventional cell."]}, "run_times": {"relaxation_and_ground_state": ["The learned potential PET-MAD, first guess at the structure, which DFT may not use (66 atoms): 2.4 min on 4 vCPUs (AMD EPYC).", "r²SCAN+rVV10 single point, 2 runs (66 atoms, 16 k-points, spin-polarised): 13 to 16 s each on 16 vCPUs (AMD EPYC).", "r²SCAN+rVV10 relaxation, 5 runs (66 atoms): from 8 s (16 k-points, 2 steps) to 29 s (16 k-points, 14 steps) on 16 vCPUs (AMD EPYC), summing to 92 s.", "r²SCAN+rVV10 single point with band energies, 2 runs (66 atoms, 16 k-points): 16 s (bands at 39 k-points) and 19 s (bands at 86 k-points) on 16 vCPUs (AMD EPYC).", "Together these used 51 vCPU-minutes."]}}